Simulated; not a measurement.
{"formula": "Ti4Pd5Cu", "space_group": "P4/mmm", "property": "magnetic ground state among collinear orders", "method": {"name": "r²SCAN", "program": "dft", "known_error": "On metals with no moment on V to Ni or in an f shell in our tests, it told rightly whether a magnet has a net moment or is an antiferromagnet in 4 of 7, gave moments to 7 of 18 that have no magnetic order, and made weak magnets' moments several times too large. Its competing phases and elements may have used any of our builds. Put on one zero, their energies agreed within 0.13 meV per atom in nine of ten, but about one magnetic run in fifty ended in another state."}, "notes": ["The moments are spins alone, and a site's is that within a sphere whose radius is about 0.4 of its atom's shortest bond.", "A label such as Ti1 counts that element's sites, in the structure's order.", "r²SCAN can give a metal moments that are too large, or that the real one lacks, and can choose the wrong order."], "caution": "Some of these results are doubtful; see the notes after them.", "structure": {"cell": {"a": 3.302, "c": 13.949}, "sites": [["Ti", "2g", 0, 0, 0.1036], ["Ti", "2g", 0, 0, 0.308], ["Pd", "1c", 0.5, 0.5, 0], ["Pd", "2h", 0.5, 0.5, 0.2019], ["Pd", "2h", 0.5, 0.5, 0.4033], ["Cu", "1b", 0, 0, 0.5]], "relaxed_in": "r²SCAN", "starting_structure": "a calculated one from the Alexandria database"}, "values": {"magnetic_order": "antiferromagnetic", "kind_of_order_is_decided_in_this_method": true, "net_moment_μB_per_formula_unit": 0.0, "site_moments_μB": {"Ti1": [0.64, -0.64], "Ti2": [0.55, -0.55]}, "list_of_orders": [{"order": "spins opposed in all of the Ti1–Ti1 pairs at 2.90 Å, half at 3.29 Å and none of the Ti2–Ti2 pairs at 5.36 Å (0.4 μB on Ti)", "energy_meV_per_magnetic_atom": -6.4}, {"order": "spins opposed in all of the Ti1–Ti1 pairs at 2.90 Å, half at 3.29 Å and all of the Ti2–Ti2 pairs at 5.36 Å (0.4 μB on Ti)", "energy_meV_per_magnetic_atom": -6.4}, {"order": "spins opposed in all of the Ti1–Ti1 pairs at 2.90 Å, all at 3.29 Å and none of the Ti2–Ti2 pairs at 5.36 Å", "energy_meV_per_magnetic_atom": -5.7}, {"order": "the ground state's order (spins opposed in all of the Ti1–Ti1 pairs at 2.90 Å, all at 3.29 Å and all of the Ti2–Ti2 pairs at 5.36 Å)", "energy_meV_per_magnetic_atom": -5.6}, {"order": "parallel spins", "energy_meV_per_magnetic_atom": 0}]}, "ground_state": {"method": "r²SCAN", "program": "dft", "energy_above_hull_meV_per_atom": 83}, "notes_on_the_results": {"notes": ["By their coarse meshes of k-points, the list's energies can be several meV off.", "Spins are parallel out to 2.85 Å, and opposed in all of the Ti1–Ti1 pairs at 2.89 Å and in all at 3.30 Å.", "This is the lowest state found from 27 collinear starts. The list's distances and energies, per Ti, are from rougher runs with fewer k-points, on the structure relaxed from parallel spins. With the two compared states relaxed and with the full k-points, this state lies 10.0 meV per Ti below parallel spins. The order that is lowest in the list has no final run to set against this one, so the pattern of the opposed spins is in doubt. The list leaves out further states, from −4.2 up."]}}